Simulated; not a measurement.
{"formula": "W4Fe2C", "space_group": "Fd-3m", "property": "Bader charges", "method": {"name": "r²SCAN, with Bader's analysis of the density", "program": "our DFT code", "known_error": "In our tests on over 100 crystals, our DFT code's and VASP's mean charges of an element differed by 0.01 e in the median, and by about 0.3 e at most, in perchlorates, where our DFT code's match a calculation with all the electrons."}, "notes": ["Sites are numbered by element in the order of the structure's list, and are given only where an element's atoms differ by 0.05 e or more.", "A Bader charge is not an oxidation state: in a salt it's usually smaller, and in an alloy it also counts how the atoms share the space.", "Our own script averages the atoms' charges, and gives any maximum of the density on a bond between two like atoms of a non-metal or metalloid to those atoms.", "Electrons between the atoms, as in an electride, count as an atom's unless the density has a maximum there.", "The values leave out spin–orbit coupling.", "The remaining notes are on the crystal's structure and ground state.", "r²SCAN puts the magnetic metals Cr, Fe and Co too low in energy beside many of their compounds, so one that has been made can seem unstable, most of all where that element is among its competing phases.", "r²SCAN can give a metal moments that are too large, or that the real one lacks, and can choose the wrong order."], "structure": {"origin_choice": 2, "cell": {"a": 11.34}, "sites": [["W", "16c", 0, 0, 0], ["W", "48f", 0.4338, 0.125, 0.125], ["Fe", "32e", 0.2092, 0.2092, 0.2092], ["C", "16d", 0.5, 0.5, 0.5]], "relaxed_in": "r²SCAN", "starting_structure": "a guess, made by putting other elements into another crystal's structure, and relaxing or resizing it with learned potentials"}, "values": {"mean_charges_e": {"W": 0.52, "Fe": -0.13, "C": -1.8}, "charges_of_unlike_sites_e": {"W1": 0.07, "W2": 0.67}, "mean_basin_volumes_Å3": {"W": 14.8, "Fe": 11.1, "C": 9.7}}, "ground_state": {"method": "r²SCAN", "program": "our DFT code", "energy_above_hull_meV_per_atom": 107, "magnetic_order": "ferromagnetic"}, "run_times": {"this_property": ["Our DFT code, r²SCAN single point with Bader charges (28 atoms, 6×6×6 k-mesh, spin-polarised): 99 s on 16 vCPUs (Intel Xeon)."]}}